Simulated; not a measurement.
{"material": "amorphous SiO₂/largely crystalline HfO₂ with an oxide layer of 75% Sn and 25% Y", "family": "dipole layers between amorphous silica and largely crystalline hafnia", "design": {"dopant": "Sn", "codopant": "Y", "share": 25}, "added_cations_1e14_per_cm2": {"Sn": 5.44, "Y": 1.81}, "method": "Learned potentials made this structure. NEP89 quenched the two films, and PET-MAD relaxed them, and then, with every mass set to 25 u, melted the middle of the stack at 5000 K, held it at 3200 K for 4.5 ps, cooled it to 1400 K in 9 ps and then to 100 K, and relaxed it. r²SCAN in our DFT code at 500 eV (PAW, Γ point, dipole correction) then relaxed it for up to 12 steps, towards 0.12 eV/Å. Atoms tagged 0 stayed where the potentials put them, and those tagged 2 moved as one body. The undoped stacks' and crystalline oxides' values were calculated beforehand in our DFT code, with the same PAW files. A threshold shift is the vacuum step of a blank, which is the same stack with a layer of HfO₂, less this stack's.", "check_against_measurements": {"summary": "This method missed its check against measured shifts twice. At first, against the stack with no layer, only three of La, Al, Y, Mg and Sc had the right sign, where four were asked. The blank was brought in after that, and Ti, Ta, Sr and three lanthanides were tried, the last with Y standing in for them in the melt. Differences between layers were then 0.32 V off (root mean square), where 0.25 was allowed and predicting no change gives 0.44. Against the blank, ten of the 11 shifts were too negative, and two of the three measured as positive weren't reproduced. The most negative shift was about twice the largest reported for it, and for the four new elements with negative measured shifts, differences were no better than predicting none. So the check supports a large change's direction, and not its size. Most measured doses are unknown, and two values are inferred from abstracts. The other elements, and the gap, thickness and energy, are unchecked.", "properties": {"threshold shift": {"bar": "missed, with differences between layers 0.32 V off, where 0.25 was allowed and predicting no change gives 0.44, and two of three measured positive shifts not reproduced", "least_change_taken_as_resolved": "0.75 V"}}}, "limits": "There is no silicon channel, gate metal or fixed charge, and the layer was put at the interface by hand. The potentials have no explicit long-range electrostatics. PET-MAD's energies favour large dipoles more than r²SCAN's do, so it probably exaggerates differences between layers. The slab's free faces can set its gap. The melt's height is fixed by an assumed volume for each oxide, which the added thickness mostly repeats.", "zero_of_the_shifts": "The blank only adds HfO₂ to HfO₂, which should shift nothing, yet its vacuum step lies 0.26 ± 0.05 V from that of the stack with no layer, for an unknown cause. So the zero of these shifts is unsure by about that much, and those from the blank were mostly more negative than the measured ones. This layer's mean shift is negative from the blank and positive from the stack with no layer, so the calculation doesn't show which way it moves a threshold.", "cells": 123, "threshold_shift_V": {"mean": -0.056, "standard_error": 0.067}, "added_thickness_angstrom": {"mean": 2.72, "standard_error": 0.024}, "slab_gap_r2SCAN_plus_HSE06_opening_eV": {"mean": 3.753, "standard_error": 0.063}, "energy_per_cation_from_crystalline_oxide_eV": {"mean": 0.579, "standard_error": 0.032}, "single_cells_shifts_V": [0.91, 1.28, 0.65, -1.49, -0.29, 0.79, 0.45, -0.54, 0.04, -1.53, -0.31, 0.14, 0.92, -0.02, 0.3, -0.07, -0.44, 0.71, 0.49, -0.05, 0.83, -1.5, -0.19, 0.26, -0.26, -1.03, -0.58, 0.46, 0.19, 0.07, -0.49, -0.05, 0.48, -1.21, -0.83, 0.86, 0.94, -0.36, 1.15, 0.49, -0.13, -0.04, -0.12, -0.76, 1.12, 0.0, -0.66, -0.68, -0.06, -0.62, -0.94, -0.43, -1.81, 0.33, -0.34, -0.23, -0.56, -0.29, -0.91, -0.64, 0.45, -1.0, -0.82, -1.18, -0.05, 0.54, -0.45, 0.04, 0.06, 0.88, 1.66, -0.02, -0.82, -0.19, -0.97, -0.54, 0.04, -0.18, 0.27, 0.15, 0.11, -0.26, -0.07, -0.12, 1.73, -0.2, -0.73, 0.45, 0.32, 0.91, 0.89, 0.96, 1.66, -0.87, -0.27, 0.04, -0.38, -1.07, 0.2, -0.49, -1.44, 0.54, 0.82, -0.65, 0.42, 0.05, -0.02, -0.06, 0.38, 0.56, 0.15, -0.15, 1.32, 0.48, 0.61, -0.85, -1.75, 1.35, -0.05, -1.13, -1.54, 0.02, -0.05], "report": "Means over 123 cells, each ± its standard error. Learned potentials melted, quenched and relaxed them, and r²SCAN relaxed their middles further.\nLeft out: 4 because the gap was under 0.2 eV; 1 because an atom of the melt reached an outer face.\nThreshold shift from the blank: −0.06 ± 0.07 V. Single cells scatter by 0.74 V, with quartiles of −0.54, −0.05 and +0.45 V.\nThat is a dipole of −0.02 ± 0.02 D for each added cation, counted positive where the hafnia's side is positive.\nFrom the stack with no layer, the shift would be +0.19 ± 0.08 V. The check against measurements didn't settle which zero is better. The two zeros give opposite signs here.\nFormal ionic charges on the same atoms, with no electronic screening, would give −0.32 ± 0.38 V from the blank.\nIn 4 of the cells, HSE06 at fixed atoms moves the shift by +0.01 ± 0.03 V. That isn't included.\nNo measured shift was compared for Sn.\nMeasured with Y alone, in other stacks: −0.14 V for 0.1 nm of its oxide, and −0.22 V for 0.7 nm (Zheng et al., IEEE Transactions on Electron Devices, 2022).\nSn: effective coordination number 4.9, with Sn–O bonds of 2.03 Å. Of its oxygens, 37% also bind Si and 56% Hf. Its depths have a standard deviation of 2.0 Å.\nY: effective coordination number 5.3, with Y–O bonds of 2.27 Å. Of its oxygens, 39% also bind Si and 56% Hf. Its depths have a standard deviation of 1.8 Å.\nAgainst the stack with no layer, Si–O–Si bridges change by −2.4 ± 0.2 a cell, and oxygens on just one Si by +4.9 ± 0.4. Against the blank, whose HfO₂ itself opens about two bridges, they change by −0.4 ± 0.2 and +0.8 ± 0.4.\nCells with an O–O bond: 4.\nThickness added to the stack with no layer: +2.72 ± 0.02 Å. The melt was held 2.77 Å taller, by an assumed 38.2 Å³ for each added cation with its oxygen, so this thickness mostly repeats an input.\nGap of the whole slab: 3.75 ± 0.06 eV, against 5.09 in the blank. It is r²SCAN's mean of 2.71 eV, plus the 1.04 eV that HSE06 adds in 4 of the cells.\nIn r²SCAN the highest filled state lies 94% on O, with 27% in the two unmelted outer layers. In r²SCAN the lowest empty state lies 58% on O, 33% on Sn, 5% on Hf, with 2% in the two unmelted outer layers. A state's shares are as our DFT code divides it among the atoms, and another division would give other shares.\nEnergy to take in a cation from SnO₂ (space group 136, relaxed in r²SCAN in VASP) and Y₂O₃ (space group 206, relaxed in r²SCAN in VASP): +0.58 ± 0.03 eV. It includes what the fast quench leaves in the glass.\nr²SCAN's root mean square force on the melted atoms was 0.20 eV/Å before it relaxed them. The largest force left in a cell has a median of 0.11 eV/Å, and is at most 3.42.", "run_times": ["melt and quench of 2 cells with the learned potential PET-MAD, 64 runs (167 atoms): 2,192 to 5,399 s each on 4 vCPUs (AMD EPYC, Intel Xeon).", "r²SCAN relaxation in our DFT code, 127 runs (167 atoms): 117 to 1,279 s each on 16 vCPUs (AMD EPYC, Intel Xeon).", "HSE06 single point in our DFT code, 4 runs (167 atoms): 496 to 995 s each on 16 vCPUs (AMD EPYC, Intel Xeon)."]}